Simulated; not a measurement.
{"formula": "Sr2Ru3O10", "space_group": "P-1", "property": "shifts of the vibrations at Γ with pressure", "method": {"name": "harmonic modes at Γ, from force constants by displacements in r²SCAN, in cells with 1% less and more volume, with the shape and atoms relaxed, in the same magnetic order", "program": "The DFT code, with our own scripts for the modes and their slopes", "known_error": "We haven't tested a magnet's slopes against measurement, but in 14 insulators without moments, half of 62 measured slopes, all under 10 cm⁻¹ per GPa, were met within 0.4."}, "notes": ["A Grüneisen parameter is −d ln ν/d ln V, and a slope is that times the frequency over the bulk modulus, both at zero pressure and 0 K.", "A line whose frequency is imaginary or zero is given no shift.", "In our tests, two codes' Grüneisen parameters differed by up to 0.15 for lines above 170 cm⁻¹, and mostly by up to 0.4 for those from 90 to 150, and none under 90 was compared. For a line near 90 cm⁻¹ that pressure softens fast, they were −5.9 and −4.4.", "Polar modes are taken at their transverse frequencies.", "A negative frequency is an imaginary one.", "Wavevectors q are in the reciprocal axes of the conventional cell.", "The remaining notes are on the crystal's structure and ground state.", "r²SCAN can choose the wrong magnetic order, or give one to a crystal that really has none."], "caution": "Some of these results are doubtful; see the notes after them.", "structure": {"cell": {"a": 5.873, "b": 6.189, "c": 6.404, "alpha": 75.55, "beta": 89.76, "gamma": 62.93}, "sites": [["Sr", "2i", 0.3212, 0.3408, 0.8521], ["Ru", "1a", 0, 0, 0], ["Ru", "2i", 0.2526, 0.9963, 0.5001], ["O", "2i", 0.111, 0.7606, 0.5565], ["O", "2i", 0.1432, 0.6638, 0.0792], ["O", "2i", 0.2589, 0.9995, 0.1971], ["O", "2i", 0.2712, 0.9742, 0.8085], ["O", "2i", 0.3811, 0.2419, 0.4622]], "relaxed_in": "r²SCAN", "starting_structure": "a calculated one from the Materials Project"}, "values": {"highest_mode_slope_cm-1_per_GPa": null, "highest_mode_gruneisen_parameter": null, "least_gruneisen_parameter_of_modes_from_50_cm-1": null, "modes": [{"frequency_cm-1": -121, "symmetry": "Au", "allowed_in": "infrared", "gruneisen_parameter": null, "slope_cm-1_per_GPa": null, "kinetic_energy_and_motion": "O 79%"}, {"frequency_cm-1": -47, "symmetry": "Au", "allowed_in": "infrared", "gruneisen_parameter": null, "slope_cm-1_per_GPa": null, "kinetic_energy_and_motion": "Ru 36%, O 35%, Sr 30%"}, {"frequency_cm-1": 55, "symmetry": "Ag", "allowed_in": "Raman", "gruneisen_parameter": null, "slope_cm-1_per_GPa": null, "kinetic_energy_and_motion": "Sr 52%, O 35%"}, {"frequency_cm-1": 103, "symmetry": "Ag", "allowed_in": "Raman", "gruneisen_parameter": null, "slope_cm-1_per_GPa": null, "kinetic_energy_and_motion": "Sr 97%"}, {"frequency_cm-1": 108, "symmetry": "Au", "allowed_in": "infrared", "gruneisen_parameter": null, "slope_cm-1_per_GPa": null, "kinetic_energy_and_motion": "Sr 48%, Ru 38%"}, {"frequency_cm-1": 123, "symmetry": "Ag", "allowed_in": "Raman", "gruneisen_parameter": null, "slope_cm-1_per_GPa": null, "kinetic_energy_and_motion": "Ru 73%, Sr 24%"}, {"frequency_cm-1": 134, "symmetry": "Au", "allowed_in": "infrared", "gruneisen_parameter": null, "slope_cm-1_per_GPa": null, "kinetic_energy_and_motion": "Sr 51%, O 40%"}, {"frequency_cm-1": 135, "symmetry": "Ag", "allowed_in": "Raman", "gruneisen_parameter": null, "slope_cm-1_per_GPa": null, "kinetic_energy_and_motion": "O 68%, Sr 32%"}, {"frequency_cm-1": 148, "symmetry": "Au", "allowed_in": "infrared", "gruneisen_parameter": null, "slope_cm-1_per_GPa": null, "kinetic_energy_and_motion": "Ru 62%, O 28%"}, {"frequency_cm-1": 149, "symmetry": "Ag", "allowed_in": "Raman", "gruneisen_parameter": null, "slope_cm-1_per_GPa": null, "kinetic_energy_and_motion": "O 58%, Ru 26%, Sr 17%"}, {"frequency_cm-1": 169, "symmetry": "Au", "allowed_in": "infrared", "gruneisen_parameter": null, "slope_cm-1_per_GPa": null, "kinetic_energy_and_motion": "Ru 63%, O 21%, Sr 16%"}, {"frequency_cm-1": 171, "symmetry": "Ag", "allowed_in": "Raman", "gruneisen_parameter": null, "slope_cm-1_per_GPa": null, "kinetic_energy_and_motion": "Sr 68%, O 31%"}, {"frequency_cm-1": 178, "symmetry": "Au", "allowed_in": "infrared", "gruneisen_parameter": null, "slope_cm-1_per_GPa": null, "kinetic_energy_and_motion": "Sr 50%, O 25%, Ru 25%"}, {"frequency_cm-1": 210, "symmetry": "Ag", "allowed_in": "Raman", "gruneisen_parameter": null, "slope_cm-1_per_GPa": null, "kinetic_energy_and_motion": "Ru 62%, O 31%"}, {"frequency_cm-1": 237, "symmetry": "Au", "allowed_in": "infrared", "gruneisen_parameter": null, "slope_cm-1_per_GPa": null, "kinetic_energy_and_motion": "Ru 50%, O 48%"}, {"frequency_cm-1": 289, "symmetry": "Ag", "allowed_in": "Raman", "gruneisen_parameter": null, "slope_cm-1_per_GPa": null, "kinetic_energy_and_motion": "O 73%, Ru 26%"}, {"frequency_cm-1": 295, "symmetry": "Au", "allowed_in": "infrared", "gruneisen_parameter": null, "slope_cm-1_per_GPa": null, "kinetic_energy_and_motion": "O 87%"}, {"frequency_cm-1": 300, "symmetry": "Ag", "allowed_in": "Raman", "gruneisen_parameter": null, "slope_cm-1_per_GPa": null, "kinetic_energy_and_motion": "O 61%, Ru 38%"}, {"frequency_cm-1": 318, "symmetry": "Au", "allowed_in": "infrared", "gruneisen_parameter": null, "slope_cm-1_per_GPa": null, "kinetic_energy_and_motion": "O 94%"}, {"frequency_cm-1": 318, "symmetry": "Ag", "allowed_in": "Raman", "gruneisen_parameter": null, "slope_cm-1_per_GPa": null, "kinetic_energy_and_motion": "O 99%"}, {"frequency_cm-1": 340, "symmetry": "Au", "allowed_in": "infrared", "gruneisen_parameter": null, "slope_cm-1_per_GPa": null, "kinetic_energy_and_motion": "O 81%, Ru 19%; stretches Ru–O"}, {"frequency_cm-1": 373, "symmetry": "Ag", "allowed_in": "Raman", "gruneisen_parameter": null, "slope_cm-1_per_GPa": null, "kinetic_energy_and_motion": "O 95%"}, {"frequency_cm-1": 384, "symmetry": "Au", "allowed_in": "infrared", "gruneisen_parameter": null, "slope_cm-1_per_GPa": null, "kinetic_energy_and_motion": "O 88%"}, {"frequency_cm-1": 386, "symmetry": "Ag", "allowed_in": "Raman", "gruneisen_parameter": null, "slope_cm-1_per_GPa": null, "kinetic_energy_and_motion": "O 86%; stretches Ru–O"}, {"frequency_cm-1": 395, "symmetry": "Au", "allowed_in": "infrared", "gruneisen_parameter": null, "slope_cm-1_per_GPa": null, "kinetic_energy_and_motion": "O 57%, Ru 42%"}, {"frequency_cm-1": 407, "symmetry": "Ag", "allowed_in": "Raman", "gruneisen_parameter": null, "slope_cm-1_per_GPa": null, "kinetic_energy_and_motion": "O 95%"}, {"frequency_cm-1": 453, "symmetry": "Ag", "allowed_in": "Raman", "gruneisen_parameter": null, "slope_cm-1_per_GPa": null, "kinetic_energy_and_motion": "O 99%"}, {"frequency_cm-1": 472, "symmetry": "Ag", "allowed_in": "Raman", "gruneisen_parameter": null, "slope_cm-1_per_GPa": null, "kinetic_energy_and_motion": "O 93%"}, {"frequency_cm-1": 486, "symmetry": "Au", "allowed_in": "infrared", "gruneisen_parameter": null, "slope_cm-1_per_GPa": null, "kinetic_energy_and_motion": "O 90%"}, {"frequency_cm-1": 496, "symmetry": "Au", "allowed_in": "infrared", "gruneisen_parameter": null, "slope_cm-1_per_GPa": null, "kinetic_energy_and_motion": "O 88%"}, {"frequency_cm-1": 510, "symmetry": "Ag", "allowed_in": "Raman", "gruneisen_parameter": null, "slope_cm-1_per_GPa": null, "kinetic_energy_and_motion": "O 100%; stretches Ru–O"}, {"frequency_cm-1": 518, "symmetry": "Au", "allowed_in": "infrared", "gruneisen_parameter": null, "slope_cm-1_per_GPa": null, "kinetic_energy_and_motion": "O 99%; stretches Ru–O"}, {"frequency_cm-1": 554, "symmetry": "Au", "allowed_in": "infrared", "gruneisen_parameter": null, "slope_cm-1_per_GPa": null, "kinetic_energy_and_motion": "O 94%; stretches Ru–O"}, {"frequency_cm-1": 563, "symmetry": "Ag", "allowed_in": "Raman", "gruneisen_parameter": null, "slope_cm-1_per_GPa": null, "kinetic_energy_and_motion": "O 83%, Ru 17%; stretches Ru–O"}, {"frequency_cm-1": 567, "symmetry": "Au", "allowed_in": "infrared", "gruneisen_parameter": null, "slope_cm-1_per_GPa": null, "kinetic_energy_and_motion": "O 83%, Ru 17%; stretches Ru–O"}, {"frequency_cm-1": 572, "symmetry": "Au", "allowed_in": "infrared", "gruneisen_parameter": null, "slope_cm-1_per_GPa": null, "kinetic_energy_and_motion": "O 94%; stretches Ru–O"}, {"frequency_cm-1": 607, "symmetry": "Ag", "allowed_in": "Raman", "gruneisen_parameter": null, "slope_cm-1_per_GPa": null, "kinetic_energy_and_motion": "O 95%; stretches Ru–O"}, {"frequency_cm-1": 612, "symmetry": "Ag", "allowed_in": "Raman", "gruneisen_parameter": null, "slope_cm-1_per_GPa": null, "kinetic_energy_and_motion": "O 92%; stretches Ru–O"}, {"frequency_cm-1": 667, "symmetry": "Au", "allowed_in": "infrared", "gruneisen_parameter": null, "slope_cm-1_per_GPa": null, "kinetic_energy_and_motion": "O 99%; stretches Ru–O"}, {"frequency_cm-1": 689, "symmetry": "Ag", "allowed_in": "Raman", "gruneisen_parameter": null, "slope_cm-1_per_GPa": null, "kinetic_energy_and_motion": "O 100%; stretches Ru–O"}, {"frequency_cm-1": 719, "symmetry": "Au", "allowed_in": "infrared", "gruneisen_parameter": null, "slope_cm-1_per_GPa": null, "kinetic_energy_and_motion": "O 80%, Ru 20%; stretches Ru–O"}, {"frequency_cm-1": 740, "symmetry": "Ag", "allowed_in": "Raman", "gruneisen_parameter": null, "slope_cm-1_per_GPa": null, "kinetic_energy_and_motion": "O 100%; stretches Ru–O"}], "bulk_modulus_GPa": 61, "percent_change_of_axes_for_1_percent_of_volume": {"a": 0.08, "b": 1.23, "c": 0.16}}, "ground_state": {"method": "r²SCAN", "program": "dft", "energy_above_hull_meV_per_atom": 80, "magnetic_order": "antiferromagnetic"}, "notes_on_the_results": {"notes": ["The line at 55 cm⁻¹ moves too unevenly on the two sides to have a single slope. Squeezing and stretching give Grüneisen parameters of 15.02 and 7.60. Any other figure for such a line is the mean of the two sides', and counts as no value.", "An imaginary frequency means that in r²SCAN the crystal would distort along that vibration. Moving the atoms along the vibration at 121i cm⁻¹ would lower the space group to P1.", "No shift counts as a value, since the structure is unstable as calculated.", "The cell's angles change too, so the axes' changes needn't add up to the volume's. Here their sum is far from it, so a soft shear may set the bulk modulus and the slopes, which are then less sure.", "Its harmonic spectrum, by frozen waves, has a mode of 169i cm⁻¹ at q = (0, 0, 1/2), so the crystal may distort at 0 K, and all of this is for the undistorted structure.", "The remaining notes are on the crystal's structure and ground state.", "The crystal's relaxation began in space group C2/m with 15 atoms in the primitive cell, and didn't keep that symmetry.", "Without a U, the gap in r²SCAN of a compound with moments on an open d shell can be several times too narrow.", "The ground state leaves out spin–orbit coupling, which is strong on Ru, and can change or remove the moments, and with them the order and any gap."]}, "run_times": {"this_property": ["r²SCAN relaxation in a fixed cell, 11 runs (30 atoms, 100 k-points, spin-polarised): from 1.8 min (4 steps) to 5.0 min (7 steps) on 16 vCPUs (AMD EPYC), summing to 33 min.", "r²SCAN finite-difference Γ-point phonons with their ground state, 3 runs (30 atoms, 100 k-points, spin-polarised): 2.4 to 4.2 h each on 16 vCPUs (AMD EPYC), summing to 9.9 h.", "Together these used 167 vCPU-hours."]}}